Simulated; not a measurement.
{"film": "amorphous La₂Hf₂O₇", "guest": "Mo", "method": "Plane-wave PAW DFT in our DFT code, at Γ, in fixed periodic cells with one added atom of the guest. Many starts were proposed by a learned potential, and r²SCAN found every structure here, with a cutoff of 330 eV, coarse grids and a held total spin. Energies are single points at those structures, with a free spin and the program's search for lower electronic states, in r²SCAN, r²SCAN+rVV10 and PBEsol at 570 eV, and in HSE06 and DD-PBE0 at 510 eV. (The cutoffs are smooth, and the program's warnings quote their upper ends, 10% higher.) Another method may prefer another site, spin or path than r²SCAN's. DD-PBE0 is PBE0 with 1/ε∞ of exact exchange, here 0.24. A full shell with a wide gap was tested for a magnetic state only in r²SCAN. There is no spin–orbit coupling, and no thermal or zero-point term. A cell's highest filled and lowest empty Kohn–Sham levels are given where they lie at the guest, shifted for its images, which can put them outside the gap.", "cells": "The film is modelled by 6 periodic cells, with no surface, which were chosen from 8 for a low energy and a wide gap. First the learned potential PET-MAD-S 1.6 quenched them from the melt at a median rate of about 80 K/ps, with springs to keep hot anions from pairing. r²SCAN, in an earlier build of our DFT code, then aged each by keeping whichever of over 100 local disturbances lowered it, and r²SCAN+rVV10 relaxed it to zero stress. This record uses 2 of them.", "check_against_measurements": "We found no measured energy of solution or charge level to check these against. Ten ions' bonds in silica, two silicate glasses and As₂Se₃ were a mean of 3.7% from those in X-ray absorption, and mostly too long, which missed our mark of 3%. The measured ions have compensating charges nearby, which these lack, and six are in a glass of another composition.", "known_errors": "Cells scatter by a median 0.14 eV, and in 10 trials another seed's first search moved the stablest energy by a mean of 0.15 eV (each about 6% of a typical one), and at worst by 0.65 eV. In cells four times as large, 9 energies at charge +1 moved by a mean of 0.02 eV (about 1%), 16 at +2 by 0.10 eV (2%), and 10 at higher charges by 0.25 eV (5%), and at worst by 0.53 eV. About a tenth of charged sites have a potential that is centred away from the guest, and can be further off. VASP's r²SCAN, at the same structures, differed from 21 energies of solution by a mean of 0.04 eV (1.5%). A search twice as hard found a site over 0.1 eV lower for 16 of 81 charges, and ended that much higher for 3. Real films have rarer and deeper sites, and other defects, than a few small cells do, and their density may differ.", "film_alone": {"atoms_in_a_cell": {"Hf": 20, "La": 20, "O": 70}, "density_g_per_cm3": 7.73, "r²SCAN_permittivity_at_Γ_as_a_median_of_three_cells": {"static": 21.91, "optical": 4.13}, "gap_at_Γ_eV": {"r²SCAN": 4.1, "r²SCAN+rVV10": 4.03, "PBEsol": 3.6, "HSE06": 5.19, "DD-PBE0": 5.84}}, "definitions": "An energy of solution is that of moving one atom from its own crystal (bcc Mo, relaxed in each semilocal method on a dense mesh), or from the vacuum, to the lowest site found in a cell. Any electrons go to or from the middle of that method's gap. A real contact sets another Fermi level, and each eV higher adds the charge × 1 eV, so a negative energy needn't mean that the metal dissolves. A charge is the whole cell's, and needn't be the guest's oxidation state. Its images are corrected by Kumagai and Oba's scheme. Charges from 0 to +6 were tried. A learned potential relaxed over 100 starts in a cell, in its voids and its bonds, and at each charge r²SCAN relaxed the lowest few and some others. In cell 1 r²SCAN also started from low sites found there for Ni, Ru and Ag. In cell 2 r²SCAN also started from low sites found there for Ru and Co. The guest replaces no atom, so a slow reaction with the film could end lower. A charge has values only if r²SCAN leaves no loose electron, hole or spin in the film in at least half of the cells, though the film's own bonds may take up or give a pair of electrons. A level under 0 or over the gap lies in a band. Two of the film's atoms count as bonded up to 0.33 Å over their covalent radii's sum, unless both are Si, Ge, B or P and they share two or more N, O or C neighbours. A bond is listed as broken or made only if their distance also changes by over 0.5 Å, and a metal's contacts with metals, Si or Ge aren't listed.", "stablest_charge_at_mid-gap": {"r²SCAN": "+4", "r²SCAN+rVV10": "+4", "PBEsol": "+4", "HSE06": "+4", "DD-PBE0": "+4"}, "its_mean_energy_of_solution_eV": {"from_its_crystal": {"r²SCAN": 0.81, "r²SCAN+rVV10": 0.55, "PBEsol": 1.12}, "from_the_free_atom": {"r²SCAN": -4.81, "r²SCAN+rVV10": -5.43, "PBEsol": -6.0, "HSE06": -5.17, "DD-PBE0": -5.21}}, "references'_moments_μB": {"the_free_atom": 6.0}, "mean_charge_levels_over_the_valence_edge_eV": {"r²SCAN": {"+6/+5": 0.91, "+5/+4": 1.66, "+3/+2": 2.59, "+2/+1": 3.07, "+1/0": 3.17}, "r²SCAN+rVV10": {"+6/+5": 0.9, "+5/+4": 1.66, "+4/+3": 2.48, "+3/+2": 2.58, "+2/+1": 3.06, "+1/0": 3.14}, "PBEsol": {"+6/+5": 0.99, "+5/+4": 1.67, "+4/+2": 2.22, "+2/+1": 2.74, "+1/0": 2.82}, "HSE06": {"+6/+5": 1.42, "+5/+4": 2.24, "+4/+3": 3.19, "+3/+2": 3.41, "+2/+1": 3.83, "+1/0": 3.93}, "DD-PBE0": {"+6/+5": 1.75, "+5/+4": 2.57, "+4/+3": 3.52, "+3/+2": 3.74, "+2/+1": 4.17, "+1/0": 4.27}}, "methods_agree_on": {"the_stablest_charge": true, "the_sign_from_its_crystal": true, "the_sign_from_the_free_atom": true}, "by_charge": {"0": {"mean_from_its_crystal_eV": {"r²SCAN": 3.93, "r²SCAN+rVV10": 3.76, "PBEsol": 3.93}, "mean_from_the_free_atom_eV": {"r²SCAN": -1.68, "r²SCAN+rVV10": -2.23, "PBEsol": -3.19, "HSE06": -1.18, "DD-PBE0": -1.2}, "r²SCAN_lowest_sites": {"cell 1": {"from_its_crystal_eV": 3.82, "film's_bonds_changed": {"broken": {"La–O": 2}}, "neighbours_Å": "O 2.16, O 2.16, O 2.23, O 2.26, O 2.26, Hf 2.69", "guest's_Bader_charge_e": 0.64, "cell's_moment_μB": 2.0, "guest's_Hirshfeld_moment_μB": 1.24, "highest_filled_level": {"over_the_film's_valence_edge_eV": 2.59, "share_on_the_guest": 0.5}, "lowest_empty_level": {"over_the_film's_valence_edge_eV": 3.82, "share_on_the_guest": 0.43}}, "cell 2": {"from_its_crystal_eV": 4.05, "film's_bonds_changed": {"broken": {"Hf–O": 2, "La–O": 18}, "made": {"Hf–O": 1, "La–O": 19}}, "neighbours_Å": "O 2.04, O 2.12, O 2.16, O 2.52, Hf 2.77, La 3.36", "guest's_Bader_charge_e": 0.61, "cell's_moment_μB": 2.0, "guest's_Hirshfeld_moment_μB": 1.6, "highest_filled_level": {"over_the_film's_valence_edge_eV": 2.99, "share_on_the_guest": 0.64}, "atoms_within_3.6_Å_of_the_guest_xyz": "O -1.71 -1.05 0.38; O 0.88 0.31 1.90; O 1.41 1.27 -1.03; O -0.97 0.03 -2.32; Hf -0.61 2.04 -1.76; Hf 2.54 -0.30 -1.73; O 2.99 -1.05 0.09; La -0.70 -2.43 -2.08; O -2.33 2.26 -0.45; La -0.85 2.93 1.40; Hf 1.15 -1.42 2.95; Hf -2.54 -0.94 2.27; O 1.76 -2.35 -2.01; La -3.43 0.04 -1.08"}}}, "+1": {"mean_from_its_crystal_eV": {"r²SCAN": 2.82, "r²SCAN+rVV10": 2.63, "PBEsol": 2.91}, "mean_from_the_free_atom_eV": {"r²SCAN": -2.8, "r²SCAN+rVV10": -3.36, "PBEsol": -4.21, "HSE06": -2.52, "DD-PBE0": -2.55}, "r²SCAN_lowest_sites": {"cell 1": {"from_its_crystal_eV": 2.91, "charge_correction_in_that_eV": 0.07, "film's_bonds_changed": {"broken": {"La–O": 1}, "made": {"La–O": 2}}, "neighbours_Å": "O 2.05, O 2.12, O 2.15, O 2.24, O 2.24, La 2.89, La 2.98", "guest's_Bader_charge_e": 1.12, "cell's_moment_μB": 1.0, "guest's_Hirshfeld_moment_μB": 0.96, "highest_filled_level": {"over_the_film's_valence_edge_eV": 2.74, "share_on_the_guest": 0.47}, "lowest_empty_level": {"over_the_film's_valence_edge_eV": 3.69, "share_on_the_guest": 0.31}, "atoms_within_3.6_Å_of_the_guest_xyz": "O 0.77 0.08 1.90; O 0.17 1.66 -1.30; O -1.84 0.74 0.83; O -1.59 -0.50 -1.49; O 2.19 -0.02 -0.47; La 0.51 2.54 1.28; Hf 2.39 -1.03 1.30; La 0.06 -2.77 -1.09; Hf -3.09 -0.73 -0.17; Hf 2.17 1.56 -1.72; O -2.14 -2.43 0.60"}, "cell 2": {"from_its_crystal_eV": 2.73, "film's_bonds_changed": {"broken": {"Hf–O": 2, "La–O": 17}, "made": {"Hf–O": 1, "La–O": 19}}, "neighbours_Å": "O 1.94, O 1.95, O 2.05, O 2.75, La 3.37", "guest's_Bader_charge_e": 0.91, "cell's_moment_μB": 1.0, "guest's_Hirshfeld_moment_μB": 0.8, "highest_filled_level": {"over_the_film's_valence_edge_eV": 2.52, "share_on_the_guest": 0.63}, "lowest_empty_level": {"over_the_film's_valence_edge_eV": 3.76, "share_on_the_guest": 0.52}, "atoms_within_3.6_Å_of_the_guest_xyz": "O -1.72 -0.88 0.25; O 0.77 0.28 1.77; O 1.17 1.15 -1.23; O -1.11 0.01 -2.51; Hf -0.78 2.00 -1.90; O 2.84 -1.08 -0.06; Hf 2.42 -0.35 -1.90; O -2.45 2.20 -0.59; La -0.99 2.96 1.27; Hf 1.06 -1.50 2.82; La -0.83 -2.46 -2.24; Hf -2.66 -0.95 2.17; O -0.93 -1.99 2.81; O 1.61 -2.36 -2.16"}}}, "+2": {"mean_from_its_crystal_eV": {"r²SCAN": 1.8, "r²SCAN+rVV10": 1.59, "PBEsol": 1.96}, "mean_from_the_free_atom_eV": {"r²SCAN": -3.82, "r²SCAN+rVV10": -4.4, "PBEsol": -5.16, "HSE06": -3.76, "DD-PBE0": -3.8}, "r²SCAN_lowest_sites": {"cell 1": {"from_its_crystal_eV": 1.86, "charge_correction_in_that_eV": 0.29, "film's_bonds_changed": {"broken": {"La–O": 2}, "made": {"La–O": 2}}, "neighbours_Å": "O 2.00, O 2.06, O 2.12, O 2.17, O 2.21, La 2.92, La 3.10", "guest's_Bader_charge_e": 1.41, "cell's_moment_μB": 2.0, "guest's_Hirshfeld_moment_μB": 1.49, "highest_filled_level": {"over_the_film's_valence_edge_eV": 2.15, "share_on_the_guest": 0.53}, "lowest_empty_level": {"over_the_film's_valence_edge_eV": 3.53, "share_on_the_guest": 0.34}, "atoms_within_3.6_Å_of_the_guest_xyz": "O 0.74 -0.19 1.84; O 0.24 1.60 -1.28; O -1.83 0.72 0.80; O -1.50 -0.56 -1.47; O 2.17 -0.01 -0.38; La 0.66 2.52 1.31; Hf 2.54 -1.10 1.32; La 0.12 -2.89 -1.14; Hf -3.03 -0.81 -0.16; Hf 2.28 1.52 -1.73; O -2.05 -2.49 0.59; La -1.04 0.99 -3.28"}, "cell 2": {"from_its_crystal_eV": 1.74, "charge_correction_in_that_eV": 0.17, "film's_bonds_changed": {"broken": {"Hf–O": 2, "La–O": 18}, "made": {"Hf–O": 1, "La–O": 17}}, "neighbours_Å": "O 1.83, O 1.95, O 2.00, O 2.63, La 3.41", "guest's_Bader_charge_e": 1.24, "cell's_moment_μB": 0.0, "highest_filled_level": {"over_the_film's_valence_edge_eV": 1.85, "share_on_the_guest": 0.6}, "lowest_empty_level": {"over_the_film's_valence_edge_eV": 3.29, "share_on_the_guest": 0.56}, "atoms_within_3.6_Å_of_the_guest_xyz": "O -1.67 -0.72 0.15; O 0.68 0.40 1.78; O 1.01 1.14 -1.30; O 2.47 -0.89 -0.13; O -1.22 0.07 -2.68; Hf -0.90 2.02 -1.99; Hf 2.37 -0.25 -2.07; Hf 1.00 -1.45 2.70; O -2.52 2.16 -0.67; La -1.09 3.01 1.15; O -1.01 -1.94 2.68; O 1.49 -2.22 -2.29; La -0.94 -2.42 -2.45; Hf 1.88 -3.01 -0.41; Hf -2.75 -0.88 2.12"}}}, "+3": {"mean_from_its_crystal_eV": {"r²SCAN+rVV10": 1.02, "PBEsol": 1.7}, "mean_from_the_free_atom_eV": {"r²SCAN": -4.35, "r²SCAN+rVV10": -4.97, "PBEsol": -5.41, "HSE06": -4.58, "DD-PBE0": -4.61}, "r²SCAN_lowest_sites": {"cell 1": {"from_its_crystal_eV": 1.19, "charge_correction_in_that_eV": 0.55, "film's_bonds_changed": {"broken": {"Hf–O": 1, "La–O": 3}, "made": {"La–O": 3}}, "neighbours_Å": "O 1.94, O 2.04, O 2.07, O 2.09, O 2.35, La 3.18", "guest's_Bader_charge_e": 1.79, "cell's_moment_μB": 3.0, "guest's_Hirshfeld_moment_μB": 2.19, "highest_filled_level": {"over_the_film's_valence_edge_eV": 1.89, "share_on_the_guest": 0.62}, "lowest_empty_level": {"over_the_film's_valence_edge_eV": 3.27, "share_on_the_guest": 0.47}, "atoms_within_3.6_Å_of_the_guest_xyz": "O 1.64 0.90 0.51; O -1.97 -0.18 0.48; O -0.39 -1.72 -1.09; O 0.42 -1.17 1.68; O -0.22 1.68 -1.62; La -0.77 2.93 0.96; Hf 2.35 -0.39 2.16; La 1.09 -3.12 0.10; La 1.11 -1.19 -3.01; La -2.68 -1.41 -1.63"}, "cell 2": {"charge_correction_in_that_eV": 0.61, "film's_bonds_changed": {"broken": {"Hf–O": 1, "La–O": 9}, "made": {"Hf–O": 3, "La–O": 8}}, "neighbours_Å": "O 2.04, O 2.09, O 2.10, O 2.10, O 2.14", "guest's_Bader_charge_e": 1.85, "cell's_moment_μB": 3.0, "guest's_Hirshfeld_moment_μB": 2.21, "highest_filled_level": {"over_the_film's_valence_edge_eV": 1.43, "share_on_the_guest": 0.61}, "lowest_empty_level": {"over_the_film's_valence_edge_eV": 3.14, "share_on_the_guest": 0.5}, "atoms_within_3.6_Å_of_the_guest_xyz": "O -1.68 -0.34 -1.10; O 1.04 1.69 -0.66; O -0.62 1.22 1.60; O 1.00 -1.59 -0.95; O -0.37 -1.66 1.31; La -2.94 0.49 1.00; La 2.31 -0.02 -2.18; Hf 0.51 -3.17 0.28; O -2.24 2.23 -0.82; La 0.53 -0.19 3.22; O 2.64 -0.61 2.10; O 0.43 0.78 -3.47"}}}, "+4": {"mean_from_its_crystal_eV": {"r²SCAN": 0.81, "r²SCAN+rVV10": 0.55, "PBEsol": 1.12}, "mean_from_the_free_atom_eV": {"r²SCAN": -4.81, "r²SCAN+rVV10": -5.43, "PBEsol": -6.0, "HSE06": -5.17, "DD-PBE0": -5.21}, "r²SCAN_lowest_sites": {"cell 1": {"from_its_crystal_eV": 0.66, "charge_correction_in_that_eV": 1.15, "film's_bonds_changed": {"broken": {"Hf–O": 1, "La–O": 4}, "made": {"La–O": 5}}, "neighbours_Å": "O 1.90, O 1.91, O 1.93, O 2.09, O 2.13", "guest's_Bader_charge_e": 2.17, "cell's_moment_μB": 2.0, "guest's_Hirshfeld_moment_μB": 1.48, "highest_filled_level": {"over_the_film's_valence_edge_eV": 1.27, "share_on_the_guest": 0.58}, "lowest_empty_level": {"over_the_film's_valence_edge_eV": 3.07, "share_on_the_guest": 0.49}}, "cell 2": {"from_its_crystal_eV": 0.96, "charge_correction_in_that_eV": 0.79, "film's_bonds_changed": {"broken": {"Hf–O": 7, "La–O": 16}, "made": {"Hf–O": 7, "La–O": 14}}, "neighbours_Å": "O 1.88, O 1.93, O 1.94, O 2.08, O 2.14", "guest's_Bader_charge_e": 2.18, "cell's_moment_μB": 2.0, "guest's_Hirshfeld_moment_μB": 1.49, "highest_filled_level": {"over_the_film's_valence_edge_eV": 1.63, "share_on_the_guest": 0.59}, "lowest_empty_level": {"over_the_film's_valence_edge_eV": 3.23, "share_on_the_guest": 0.39}, "atoms_within_3.6_Å_of_the_guest_xyz": "O -0.59 -1.62 0.76; O 1.50 0.73 0.99; O -0.77 0.80 -1.59; O 1.47 -0.97 -1.12; O -1.34 1.18 1.18; O -2.41 -1.42 -1.63; La 0.66 -3.16 -0.75; Hf 3.21 -0.89 0.09; Hf -1.13 -0.64 -3.09; O 2.14 -2.37 1.10; La 1.25 2.29 -2.41; La 0.50 2.48 2.50"}}}, "+5": {"mean_from_its_crystal_eV": {"r²SCAN": 1.2, "r²SCAN+rVV10": 0.91, "PBEsol": 1.25}, "mean_from_the_free_atom_eV": {"r²SCAN": -4.41, "r²SCAN+rVV10": -5.07, "PBEsol": -5.87, "HSE06": -4.82, "DD-PBE0": -4.86}, "r²SCAN_lowest_sites": {"cell 1": {"from_its_crystal_eV": 1.22, "charge_correction_in_that_eV": 1.83, "film's_bonds_changed": {"broken": {"Hf–O": 1, "La–O": 4}, "made": {"La–O": 4}}, "neighbours_Å": "O 1.80, O 1.84, O 1.93, O 1.98, O 2.07", "cell's_moment_μB": 1.0, "guest's_Hirshfeld_moment_μB": 0.75, "highest_filled_level": {"over_the_film's_valence_edge_eV": 0.69, "share_on_the_guest": 0.58}, "lowest_empty_level": {"over_the_film's_valence_edge_eV": 1.79, "share_on_the_guest": 0.57}, "atoms_within_3.6_Å_of_the_guest_xyz": "O 0.53 1.42 -0.98; O 0.81 -1.61 0.35; O -1.61 0.62 0.86; O -1.29 -0.59 -1.37; O 1.14 0.47 1.67; O 2.90 -0.27 -0.68; Hf -3.00 -0.81 -0.12; Hf 2.73 -0.81 1.31; O -2.03 -2.47 0.59; La 0.92 2.82 1.52; La 0.19 -3.16 -1.37; Hf 2.64 1.51 -1.69"}, "cell 2": {"from_its_crystal_eV": 1.18, "charge_correction_in_that_eV": 1.36, "film's_bonds_changed": {"broken": {"Hf–O": 7, "La–O": 18}, "made": {"Hf–O": 7, "La–O": 14}}, "neighbours_Å": "O 1.80, O 1.84, O 1.92, O 1.98, O 2.10", "cell's_moment_μB": 1.0, "guest's_Hirshfeld_moment_μB": 0.75, "highest_filled_level": {"over_the_film's_valence_edge_eV": 0.87, "share_on_the_guest": 0.58}, "lowest_empty_level": {"over_the_film's_valence_edge_eV": 1.97, "share_on_the_guest": 0.58}, "atoms_within_3.6_Å_of_the_guest_xyz": "O -0.52 -1.53 0.80; O -0.63 0.84 -1.51; O 1.46 0.73 1.01; O 1.41 -0.93 -1.03; O -1.29 1.16 1.18; O -2.31 -1.30 -1.56; Hf -1.07 -0.64 -3.09; La 0.72 -3.19 -0.72; Hf 3.25 -0.86 0.14; O 2.17 -2.35 1.13"}}}, "+6": {"mean_from_its_crystal_eV": {"r²SCAN": 2.34, "r²SCAN+rVV10": 2.03, "PBEsol": 2.06}, "mean_from_the_free_atom_eV": {"r²SCAN": -3.27, "r²SCAN+rVV10": -3.96, "PBEsol": -5.06, "HSE06": -3.64, "DD-PBE0": -3.69}, "r²SCAN_lowest_sites": {"cell 1": {"from_its_crystal_eV": 2.49, "charge_correction_in_that_eV": 2.69, "film's_bonds_changed": {"broken": {"Hf–O": 1, "La–O": 5}, "made": {"La–O": 5}}, "neighbours_Å": "O 1.78, O 1.79, O 1.87, O 1.88, O 1.98", "guest's_Bader_charge_e": 2.8, "cell's_moment_μB": 0, "lowest_empty_level": {"over_the_film's_valence_edge_eV": 1.03, "share_on_the_guest": 0.58}, "atoms_within_3.6_Å_of_the_guest_xyz": "O 0.61 1.38 -0.93; O 0.95 -1.51 0.13; O -1.23 -0.54 -1.29; O -1.51 0.61 0.93; O 1.03 0.40 1.64; Hf -2.99 -0.79 -0.05; O 3.07 -0.17 -0.61; O -1.93 -2.42 0.62; Hf 2.82 -0.76 1.35; La 1.00 2.83 1.56; La 0.32 -3.26 -1.40; Hf 2.74 1.55 -1.68"}, "cell 2": {"from_its_crystal_eV": 2.19, "charge_correction_in_that_eV": 2.1, "film's_bonds_changed": {"broken": {"Hf–O": 7, "La–O": 17}, "made": {"Hf–O": 7, "La–O": 14}}, "neighbours_Å": "O 1.78, O 1.81, O 1.82, O 1.86, O 2.04", "guest's_Bader_charge_e": 2.79, "cell's_moment_μB": 0, "lowest_empty_level": {"over_the_film's_valence_edge_eV": 1.19, "share_on_the_guest": 0.57}, "atoms_within_3.6_Å_of_the_guest_xyz": "O -0.61 -1.52 0.70; O -0.72 0.76 -1.48; O 1.32 0.78 0.99; O 1.30 -0.87 -1.01; O -1.31 1.10 1.13; O -2.40 -1.39 -1.66; O 2.11 -2.34 1.08; Hf 3.26 -0.92 0.12; La 0.68 -3.26 -0.75; Hf -1.14 -0.70 -3.16; O 3.25 0.92 -0.99"}}}}, "doubts": ["Some of these results are doubtful; see the notes after them."], "notes_on_the_results": {"doubts": ["At charge 0, the cells' sites rank quite differently in PBEsol than in r²SCAN, so the mean there is probably too high, and its levels unsure.", "At charge +3 in cell 2, the film ends 0.08 eV lower in r²SCAN once the guest is taken out again, and that gain isn't counted."]}, "run_times": ["the guest's starting places, by geometry alone, 2 runs: 10 to 11 s each on 4 vCPUs (Intel Xeon).", "relaxations with a learned potential, and not DFT, 28 runs (111 atoms): 6 to 30 s each on one shared H100.", "relaxations at each charge, in r²SCAN at the searches' cutoff, in our DFT code, 2 runs (111 atoms): 510 to 556 s each on one H100.", "relaxations at each charge, in r²SCAN at the searches' cutoff, in our DFT code, 15 runs (111 atoms): 399 to 7,078 s each on 4 vCPUs (AMD EPYC).", "single points in r²SCAN, then r²SCAN+rVV10, then PBEsol, with the search for lower states, in our DFT code, 16 runs (110 to 111 atoms): 207 to 2,628 s each on 8 vCPUs (AMD EPYC 9755, Intel Xeon).", "single points in HSE06, then DD-PBE0, with the search for lower states, in our DFT code, 16 runs (110 to 111 atoms): 18 to 189 s each on one H100.", "relaxations of the film with the guest taken out, in r²SCAN at the searches' cutoff, in our DFT code, 4 runs (110 atoms): 374 to 1,323 s each on 4 vCPUs (AMD EPYC, AMD EPYC 9755).", "single points in r²SCAN, with the search for lower states, in our DFT code, 5 runs (110 atoms): 143 to 1,481 s each on 8 vCPUs (AMD EPYC 9755).", "the free atom in r²SCAN, in our DFT code (1 atoms): 24 s on 8 vCPUs (AMD EPYC).", "the free atom in r²SCAN+rVV10, in our DFT code (1 atoms): 32 s on 8 vCPUs (AMD EPYC).", "the free atom in PBEsol, in our DFT code (1 atoms): 15 s on 8 vCPUs (AMD EPYC).", "the free atom in HSE06, in our DFT code (1 atoms): 23 s on 8 vCPUs (AMD EPYC).", "the free atom in DD-PBE0, in our DFT code (1 atoms): 22 s on 8 vCPUs (AMD EPYC).", "the guest's own crystal, relaxed in r²SCAN, in our DFT code (1 atoms): 11 s on 8 vCPUs (AMD EPYC).", "the guest's own crystal, relaxed in r²SCAN+rVV10, in our DFT code (1 atoms): 14 s on 8 vCPUs (AMD EPYC).", "the guest's own crystal, relaxed in PBEsol, in our DFT code (1 atoms): 8 s on 8 vCPUs (AMD EPYC)."]}